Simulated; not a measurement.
{"molecule": "ReOCl2", "what": "The cross section and rate for the ionisation of dichlorooxorhenium by electrons, with its polarisability, in the gas", "formula": "Cl2ORe", "about": "Each species is calculated as one molecule in vacuum, in its lowest form found. Molecules are chosen to fill series, and some have never been made.", "series": ["The ions of MOCl2, in the gas", "The ions of ReOₙCl2, in the gas", "The ions of ReOClₙ, in the gas"], "method": {"structure": "The lowest form found of the neutral, a doublet, from starts that the learned potential OrbMol-v2 proposed. It was relaxed in ωB97X-D3(BJ), in PySCF.", "cross_section": "The binary-encounter-Bethe (BEB) model of Kim and Rudd (Phys. Rev. A 50, 3954), a formula with no fitted constant, on the binding and kinetic energies of Hartree–Fock orbitals from PySCF 2.15.1. Those are in def2-TZVP. The level with the largest share (98%) of the orbital that ωB97X-D3(BJ)'s ion lacks is moved to ωB97M-V's vertical ionisation energy, as is any that lies above that, and the others keep Hartree–Fock's energies, which are often too deep. The rates depend strongly on those levels, so they're rougher than the peak. It's the total over all the ions that a collision gives, but leaves out excitation followed by autoionisation. Orbitals of like energies are listed together. Atoms beyond Ne have that basis uncontracted, and SBKJC core potentials, after Huo and Kim (Chem. Phys. Lett. 319, 576). Ionisation from those cores is left out.", "on_G₀W₀'s_levels": "The same sum, on ωB97X-D3(BJ)'s orbitals in that basis, with their binding energies from PySCF's G₀W₀ (density-fitted, by analytic continuation), and with no level moved. Each estimates a band of the photoelectron spectrum, without spin–orbit coupling, though beyond about 20 eV a real band often breaks up into satellites. Levels that DFT puts deeper than 40 eV only keep DFT's energies, and are marked so. A level's make-up is Löwdin's, in the free atoms' orbitals. Each spin has levels of its own, which only roughly stand for the ion's multiplets.", "dipole_and_polarisability": "ωB97M-V without its VV10 term, in PySCF, with all electrons in x2c-TZVPPall and diffuse functions. The polarisability is the electronic part alone, from the dipole in small static fields."}, "checks_against_measurements": ["On 1 measured peak cross section of a transition metal's compound, BEB on Hartree–Fock's levels is off by 0.30 Å² (2.0%), but that is too few to judge. BEB on G₀W₀'s levels is off by 9.7%.", "The rates, and the cross sections away from the peak, aren't checked.", "On 23 measured first photoelectron bands of transition metals' compounds (mostly closed shells), G₀W₀ is off by a mean of 0.25 eV (2.6%) and at most 0.7 eV, which passes the limit of 5% that was set beforehand. Their deeper levels aren't checked.", "On 16 measured polarisabilities (of hydrides, halides, three metallocenes and OsO4), ωB97M-V is off by a mean of 0.31 Å³ (3.6%), which passes the limit of 6% that was set beforehand, as do its trends. It had no case like this one, so this counts as unchecked."], "vertical_ionisation_energy_eV": {"ωB97M-V": 9.24, "PBE0-D3(BJ)": 9.01, "r²SCAN-D4": 8.89, "B2GP-PLYP-D3(BJ)": 9.16, "CCSD(T)": 9.12}, "Hartree–Fock_orbitals_[binding_eV,kinetic_eV,electrons]": [[10.5, 41.4, 1, "moved to the ionisation energy"], [11.2, 42.8, 2], [13.3, 26.7, 2], [13.6, 23.0, 2], [13.9, 26.5, 3], [14.1, 35.8, 1], [14.5, 35.3, 1], [15.4, 48.0, 1], [15.6, 34.0, 1], [16.2, 28.1, 2], [16.6, 57.0, 1], [17.1, 42.2, 1], [17.3, 48.6, 1], [17.6, 62.9, 2], [30.3, 16.2, 4], [35.1, 81.5, 1], [36.2, 83.9, 1], [59.5, 53.8, 2], [62.2, 52.9, 4], [103.9, 39.7, 2], [561.9, 794.6, 2]], "BEB_cross_section_Å²": {"10 eV": 0.0506, "12 eV": 0.259, "15 eV": 1.07, "20 eV": 3.6, "30 eV": 7.28, "50 eV": 10.4, "70 eV": 11.2, "100 eV": 11.0, "200 eV": 8.93, "500 eV": 5.33, "1000 eV": 3.26}, "its_peak": {"eV": 79, "Å²": 11.2}, "BEB_rate_coefficient_for_Maxwellian_electrons_m³_per_s": {"kT = 2 eV": {"value": 1.8e-16, "with_the_methods'_highest_and_lowest_ionisation_energies": [1.8e-16, 2.1e-16]}, "kT = 3 eV": {"value": 1.7e-15, "with_the_methods'_highest_and_lowest_ionisation_energies": [1.7e-15, 1.8e-15]}, "kT = 5 eV": {"value": 1.2e-14, "with_the_methods'_highest_and_lowest_ionisation_energies": [1.2e-14, 1.3e-14]}, "kT = 10 eV": {"value": 7.1e-14, "with_the_methods'_highest_and_lowest_ionisation_energies": [7.1e-14, 7.2e-14]}}, "on_G₀W₀'s_levels": {"G₀W₀_levels_[binding_eV,kinetic_eV,electrons,make-up]": [[8.9, 39.9, 1, "71% Re 5d, 22% Re 6s"], [9.2, 46.7, 1, "61% Re 5d, 39% Cl 3p"], [9.3, 40.5, 1, "70% Re 5d, 22% Re 6s"], [12.5, 28.2, 2, "90% Cl 3p"], [12.7, 24.4, 1, "92% Cl 3p"], [12.9, 29.5, 2, "84% Cl 3p"], [13.0, 24.6, 2, "88% Cl 3p"], [13.3, 37.1, 2, "68% Cl 3p, 29% O 2p"], [13.6, 29.2, 1, "61% Cl 3p, 38% Re 5d"], [14.7, 54.7, 2, "66% O 2p, 30% Re 5d"], [14.9, 27.8, 2, "72% Cl 3p"], [15.5, 61.7, 2, "57% O 2p, 24% Re 5d"], [15.6, 45.0, 2, "40% O 2p, 34% Re 5d"], [25.5, 16.4, 4, "90% Cl 3s"], [30.0, 83.9, 2, "80% O 2s"], [54.1, 53.8, 3, "99% Re 5p", "DFT's"], [55.8, 53.0, 3, "96% Re 5p", "DFT's"], [93.1, 40.3, 2, "98% Re 5s", "DFT's"], [525.4, 793.9, 2, "100% O 1s", "DFT's"]], "BEB_cross_section_Å²": {"10 eV": 0.179, "12 eV": 0.603, "15 eV": 1.95, "20 eV": 5.11, "30 eV": 9.22, "50 eV": 12.5, "70 eV": 13.2, "100 eV": 12.9, "200 eV": 10.3, "500 eV": 6.06, "1000 eV": 3.68}, "its_peak": {"eV": 74, "Å²": 13.2}, "BEB_rate_coefficient_for_Maxwellian_electrons_m³_per_s": {"kT = 2 eV": 3.7e-16, "kT = 3 eV": 2.8e-15, "kT = 5 eV": 1.8e-14, "kT = 10 eV": 9.3e-14}, "agreement": "Its first level, at 8.88 eV, is 4% below ωB97M-V's vertical ionisation energy without its spin–orbit shift. Its peak is 18% above that on Hartree–Fock's levels, and its rate at kT = 3 eV is 68% above theirs."}, "in_ωB97M-V": {"dipole_moment_D": 0.59, "mean_polarisability_Å³": 10.5}, "atoms_in_ωB97X-D3(BJ)_Å": "Re 0.000 0.000 0.000; O 0.675 -0.967 -1.143; Cl 0.140 2.197 -0.228; Cl -1.027 -0.929 1.727", "run_times": ["ωB97X-D3(BJ) relaxations of a neutral species, with its vibrations, and its single points in four functionals and with spin–orbit coupling, and its ions at that structure, its Hartree–Fock orbitals and its dipole in small fields, in PySCF (4 atoms): 896 s on 4 vCPUs (Intel Xeon).", "ωB97X-D3(BJ) single points of a neutral and its cation, with the neutral's Hartree–Fock orbitals and G0W0 levels, in PySCF (4 atoms): 82 s on 4 vCPUs (AMD EPYC)."]}